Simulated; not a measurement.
{"series": "Knocking Si, kicked with any ligands of its own, off bare Si(100), with buckled dimers (p(2×2)), along the normal, after a modification (16 in the cell, or 13.5 per nm²)", "what_changes": "the modifier, and with it the site", "about": "These values are gathered from the members' own records, and the series may have further members that aren't given here. A pair of members is compared in the methods that have both. The methods disagree on it if two put it in opposite orders, each by more than any stated margin, and it's otherwise too close to tell if one is within that margin. Signs are counted likewise. A percentage is null where the mean size is within the margin. Agreement between methods doesn't show that they're right.", "quantities": [{"quantity": "the least kick that takes it off, in eV", "methods_and_checks": ["Molecular dynamics in r²SCAN in VASP, on few k-points, with each threshold found to within 3%. Where surfaces are compared, each has one site, chosen for its few bonds to the host, and beside a foreign atom if any is. It needn't be the easiest site. A group's atoms all get the same velocity, and the threshold for a recoil of just one of them could be quite different. A sample was searched again in other functionals. Three thresholds in r²SCAN were checked against electron-beam damage. A threshold's largest part is the energy to free an atom, which was checked by 24 elements' cohesive energies, without zero-point or spin–orbit terms. In r²SCAN those are a mean of 0.36 eV (6%) off, and the differences between elements 0.51 eV (25%), of which 94% have the right sign. The three thresholds meet the marks that were set beforehand, but those differences miss theirs, of 20%, so a comparison between elemental solids is rough."], "members": [{"member": "added Br: SiBr₃ from atom 69, with 1 bond to Si", "note": "Si₂Br₅ leaves.", "r²SCAN": 2.49}, {"member": "added Cl: SiCl₃ from atom 51, with 1 bond to Si", "note": "Si₂Cl₅ leaves. Its own record lists doubts.", "r²SCAN": 3.36}, {"member": "added F: SiF₃ from atom 48, with 1 bond to Si", "note": "Its own record lists doubts."}, {"member": "added H: SiH₃ from atom 66, with 1 bond to Si", "r²SCAN": 3.76}]}, {"quantity": "the frozen removal energy, in eV", "methods_and_checks": ["In VASP, on few k-points. The energy to take the kicked atoms far away with every atom frozen, theirs and the slab's, as single points on the r²SCAN structure. The slab and the free atoms are each neutral, and each the lowest that a few starting spins led to. The other methods start from r²SCAN's electronic states, and only rVV10 has long-range dispersion. Nothing relaxes, so it's more than a desorption energy. It can't be measured."], "members": [{"member": "added Br: SiBr₃ from atom 69, with 1 bond to Si", "r²SCAN": 2.46, "r²SCAN+rVV10": 2.9, "PBEsol": 2.54, "RPBE": 1.66, "HSE06": 2.3}, {"member": "added Cl: SiCl₃ from atom 51, with 1 bond to Si", "note": "Its own record lists doubts.", "r²SCAN": 2.68, "r²SCAN+rVV10": 3.03, "PBEsol": 2.75, "RPBE": 2.05, "HSE06": 2.57}, {"member": "added F: SiF₃ from atom 48, with 1 bond to Si", "note": "Its own record lists doubts.", "r²SCAN": 3.08, "r²SCAN+rVV10": 3.4, "PBEsol": 3.03, "RPBE": 2.25, "HSE06": 2.88}, {"member": "added H: SiH₃ from atom 66, with 1 bond to Si", "r²SCAN": 2.94, "r²SCAN+rVV10": 3.08, "PBEsol": 3.12, "RPBE": 2.66, "HSE06": 2.98}], "agreement": {"margin": 0.1, "all methods": {"on_each_member's_sign": {"agree": 4, "disagree": 0}, "on_each_pair's_order": {"agree": 4, "disagree": 1, "too_close_to_tell": 1}}, "r²SCAN+rVV10 against r²SCAN": {"on_each_member's_sign": {"agree": 4, "disagree": 0}, "on_each_pair's_order": {"agree": 5, "disagree": 0, "too_close_to_tell": 1}, "mean_difference": 0.312, "mean_absolute_difference_as_percent_of_the_mean_size": 11.2, "mean_absolute_difference_in_changes_between_members_as_percent_of_their_mean_size": 43.9}, "PBEsol against r²SCAN": {"on_each_member's_sign": {"agree": 4, "disagree": 0}, "on_each_pair's_order": {"agree": 5, "disagree": 0, "too_close_to_tell": 1}, "mean_difference": 0.07, "mean_absolute_difference_as_percent_of_the_mean_size": 3.4, "mean_absolute_difference_in_changes_between_members_as_percent_of_their_mean_size": 33.0}, "RPBE against r²SCAN": {"on_each_member's_sign": {"agree": 4, "disagree": 0}, "on_each_pair's_order": {"agree": 5, "disagree": 1}, "mean_difference": -0.635, "mean_absolute_difference_as_percent_of_the_mean_size": 22.8, "mean_absolute_difference_in_changes_between_members_as_percent_of_their_mean_size": 85.8}, "HSE06 against r²SCAN": {"on_each_member's_sign": {"agree": 4, "disagree": 0}, "on_each_pair's_order": {"agree": 5, "disagree": 0, "too_close_to_tell": 1}, "mean_difference": -0.108, "mean_absolute_difference_as_percent_of_the_mean_size": 4.6, "mean_absolute_difference_in_changes_between_members_as_percent_of_their_mean_size": 36.3}}}]}